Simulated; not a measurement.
{"formula": "Li4VBr6F", "space_group": "Cm", "property": "effective masses", "method": {"name": "r²SCAN+U+rVV10 without spin–orbit coupling or phonons, as the bare bands' conductivity masses, averaged over each edge's carriers at 300 K", "program": "The DFT code and BoltzTraP2 26.3.1"}, "notes": ["A carrier's mass is the harmonic mean over directions.", "The distance to the next band is the least at one k-point, among the states within 0.1 eV of the edge.", "The masses are averaged over magnetic domains.", "The moments are held in their order, which a real crystal may have lost at 300 K. Another order, even of nearly the same energy, can halve or double a heavy mass.", "Values are capped at 50 mₑ. A heavier mass is only rough, and the interpolation's noise can make it far too light.", "These masses can depend strongly on the U, and with the same U two codes differed by a quarter in one of our tests. Real carriers in such a crystal may hop as small polarons, which are left out.", "The remaining notes are on the crystal's structure and ground state.", "In our tests on five chlorides and bromides, the gap in r²SCAN with a U was up to 1.5 eV too narrow. We have tested no fluoride, whose gap may be several eV too narrow.", "r²SCAN+U+rVV10 can choose the wrong magnetic order, or give one to a crystal that really has none.", "With a U, an order of the d orbitals can distort a crystal far more than it really does."], "caution": "Some of these results are doubtful; see the notes after them.", "structure": {"cell": {"a": 12.415, "b": 7.452, "c": 7.339, "beta": 124.62}, "sites": [["Li", "2a", 0, 0, 0], ["Li", "2a", 0.1868, 0, 0.8992], ["Li", "4b", 0.281, 0.1937, 0.3319], ["V", "2a", 0.4509, 0, 0.918], ["Br", "2a", 0.2126, 0, 0.5817], ["Br", "2a", 0.6823, 0, 0.2596], ["Br", "4b", 0.3923, 0.2443, 0.0941], ["Br", "4b", 0.4971, 0.2425, 0.7229], ["F", "2a", 0.1861, 0, 0.1489]], "relaxed_in": "r²SCAN+U+rVV10 (U = 1 eV on V)", "starting_structure": "a calculated one, made by putting other elements into a structure from the Materials Project or the Crystallography Open Database and relaxing it with the learned potential PET-OMat"}, "values": {"electron_mass_mₑ": 26, "electron_masses_by_direction_mₑ": {"along a": 12, "along b": 32, "normal to the ab plane": "over 50"}, "electron_density_of_states_mass_mₑ": 12, "effective_density_of_conduction_states_at_300_K_per_cm3": 1e+21, "distance_to_the_next_conduction_band_of_its_spin_eV": 1.13, "hole_mass_mₑ": 7.6, "hole_masses_by_direction_mₑ": {"at 25° from [101]": 4.1, "along b": 12, "at 9° from [10−1]": 16}, "hole_density_of_states_mass_mₑ": 5.8, "effective_density_of_valence_states_at_300_K_per_cm3": 3.5e+20, "distance_to_the_next_valence_band_of_its_spin_eV": 0.03}, "ground_state": {"method": "r²SCAN+U+rVV10", "program": "dft", "energy_above_hull_meV_per_atom": 61, "magnetic_order": "antiferromagnetic", "kind_of_order_is_decided_in_this_method": false}, "notes_on_the_results": {"notes": ["Electrons: 12.2 mₑ along a, 32.3 along b and 400 normal to the ab plane, with a harmonic mean of 25.9. Their density-of-states mass, with all bands and valleys, is 12.0 mₑ. At the edge's own wavevector, the next band of its spin lies 1.21 eV higher. Among the states within 0.1 eV of the edge, that vertical distance falls to about 1.13 eV.", "The gap of these bands, 1.52 eV, is well under HSE06's, 2.84, but HSE06 can overstate the gaps of such compounds, so either may be the nearer.", "The magnetic cell is twice as large as the crystal's primitive cell. That folds the bands, so the next band can be the same one, brought from another wavevector.", "The remaining notes are on the crystal's structure and ground state.", "The crystal's relaxation began in space group F-43m with 12 atoms in the primitive cell, and didn't keep that symmetry.", "The magnetic order is undecided, since the lowest states are too close to rank with confidence. The spins lie 7.2 Å or more apart and hardly couple, so they would be paramagnetic at all but the lowest temperatures.", "The gap depends on the order: in r²SCAN+U+rVV10 and on the same k-points, another state, with a net moment of 2.0 μB per formula unit, has a gap that is 0.15 eV narrower."], "on_the_method": {"known_error": "We have no test on magnets or on bands as narrow as its electrons' and holes', whose masses depend strongly on the functional and the U, and whose real carriers often hop as small polarons."}}, "run_times": {"this_property": ["r²SCAN+U+rVV10 single point with band energies, 4 runs (24 atoms, 72 k-points, spin-polarised): from 1.9 min (bands at 50 k-points) to 4.5 min (bands at 320 k-points) on 16 vCPUs (Intel Xeon), summing to 13 min.", "BoltzTraP2, band interpolation and Boltzmann transport (24 atoms, 14 bands, 303 irreducible k-points): 4 s on 4 vCPUs (AMD EPYC).", "Together these used 3.5 vCPU-hours."]}}